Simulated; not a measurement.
{"title": "Ga(CH₃)₃(g) + H* → Ga(CH₃)₂* + CH₄(g), at a surface Ge atom on H-covered Ge(111)", "sort": "exchange with a surface group", "process": "epitaxy on Ge from the vapour, or its doping, pretreatment or contamination", "equation": "Ga(CH₃)₃(g) + H* → Ga(CH₃)₂* + CH₄(g)", "surface": "H-covered Ge(111): unreconstructed. Each dangling bond bears H. The site is a surface Ge atom. In the equation, * marks a group on the surface.", "molecules": ["trimethylgallium"], "series": [{"series": "exchange with a surface group, as the reaction changes (crystal: Ge; face: (111); cover of the other sites: H; at a surface Ge atom)", "what_changes": "the reaction", "here": "Ga(CH₃)₃(g) + H* → Ga(CH₃)₂* + CH₄(g)"}, {"series": "exchange with a surface group, as the crystal changes (reaction: Ga(CH₃)₃(g) + H* → Ga(CH₃)₂* + CH₄(g); face: (111); cover of the other sites: H)", "what_changes": "the crystal", "here": "Ge, at a surface Ge atom"}, {"series": "exchange with a surface group, as the face changes (reaction: Ga(CH₃)₃(g) + H* → Ga(CH₃)₂* + CH₄(g); crystal: Ge; cover of the other sites: H; at a surface Ge atom)", "what_changes": "the face", "here": "(111)"}], "method": {"slab": "The slab has 8 atomic layers, and was built at the bulk's r²SCAN+rVV10 lattice constants. Its lowest two layers are held, as is the underside's ending of H. The top's reconstruction and cover were chosen, and weren't tested against others. For this record DFT relaxed all but the 27 held atoms of the slab's 90 (Ge₇₂H₁₈), in a periodic cell of 12.00 by 12.00 Å at 120° (1.25 nm²) that is 30 Å high.", "dft": "Plane-wave PAW DFT in our DFT code, with a cutoff of 510 eV (around which the plane waves fade out), a 2×2 mesh of k-points shifted from Γ by 0.5 and 0.5 of a step, Gaussian smearing of 0.02 eV and a dipole correction. Each gas is one molecule in a box, at the same cutoff. Structures were converged on r²SCAN+rVV10's own forces, to 0.03 eV/Å unless a doubt says otherwise, by our optimiser, in which a learned potential only chooses the next point. Each energy is then a single point with a search for lower electronic states, magnetic ones included. The values in HSE06-D3(BJ), rev-vdW-DF2, RPBE and ωB97M-V are such single points on r²SCAN+rVV10's structures, and not those methods' own minima or saddles. RPBE has no dispersion term, so can put a state that dispersion binds, as it does a large adsorbed molecule, far too high.", "search": "Paths were searched with the potential PET-MAD (PET-MAD-S 1.6, learned from r²SCAN without spin), with D3(BJ) added. From 1 choice of reacting atoms it relaxed 112 poses with the bonds half made, tried to climb from 16 of them to saddles, and drove the bonds from 10 other starts, and found 10 paths, repeats included. 2 of the lowest paths were then tried in DFT. The record gives one that runs downhill from the gas if there is one, and otherwise the lowest, preferring those without side reactions. Each saddle has a negative curvature in DFT, and was followed down on both sides. A lower path, or another reaction altogether, may exist. Any barrier between the gas and the path's start wasn't searched for in DFT.", "clusters": "A value “on a cluster” is the slab's in ωB97M-V, plus the named method's less ωB97M-V's on C3H19GaGe4, which is cut from each structure around the reacting atoms, with H on its 9 cut bonds. A gas is its own cluster. Those runs are our DFT code's, all-electron and scalar-relativistic, with the functionals in x2c-TZVPPall with added diffuse functions, and with no counterpoise correction. CCSD(T) is on restricted Hartree–Fock orbitals, with a frozen core and frozen natural orbitals, in x2c-TZVPPall, and MP2 adds the step to x2c-QZVPPall with diffuse functions, without extrapolating. Whatever the cluster leaves out, such as most of a molecule's binding by dispersion, stays the hybrid's. As a test of the cut, the change from r²SCAN+rVV10 to ωB97M-V in the barrier differs by 0.00 eV between cluster and slab, or 0% of that value.", "zero_point_terms": "They are harmonic, from the vibrations of 18 atoms at and around the reacting bonds, with all the others held. Each is for r²SCAN+rVV10's own states, and needn't suit a method whose value is between others.", "warnings": "The optimiser's points go through the program's interface for dynamics, which can warn of a trajectory's energy whenever the search jumps to an unrelated structure. A real change of electronic state at a given structure shows against its single point, and is then listed as a doubt."}, "known_errors": ["This sort of step hasn't been checked against measurements. Where 17 of our saddles' energies from the gas were set against experiments, mostly for small molecules on silicon and metals, r²SCAN+rVV10 was off by 0.38 eV on average (70% of their mean size), and too low in 16. On the same structures the error was 0.30 eV (55%) in rev-vdW-DF2, 0.28 eV (51%) in RPBE.", "In 94 random steps of this kind, a second search with two to four times the tries found a path more than 0.1 eV lower, or one with no barrier, in 6, where barriers averaged 1.0 eV. Six slower ones hadn't ended, and neither search can find a mechanism that wasn't among its routes.", "On our structures, mostly of non-metals, VASP's single points repeated 133 of r²SCAN+rVV10's barriers to 0.008 eV on average (1% of their mean size), and 159 reaction energies to 0.012 eV (1%). A finer k-mesh moved such values by under 0.01 eV on average (under 1%), and by 0.17 eV at most.", "Energies are electronic ones, extrapolated to no smearing, with no zero-point, thermal or entropy terms and no spin–orbit coupling. They hold for this slab and coverage, and the slab's size wasn't varied for this case."], "reacting_bonds": {"site_and_mechanism": "the two bonds swap partners", "bonds_to_form": ["Ga91–Ge5", "C92–H89"], "bonds_to_break": ["Ga91–C92", "Ge5–H89"]}, "outcome": "One saddle was found on the path.", "values": [{"quantity": "barrier", "definition": "The energy of the saddle less that of the path's start.", "eV": {"r²SCAN+rVV10": 0.93, "CCSD(T) on a cluster": 1.17, "HSE06-D3(BJ)": 0.99, "rev-vdW-DF2": 0.89, "RPBE": 1.12, "ωB97M-V": 1.25}, "agreement": "The slab's 4 methods with dispersion span 0.36 eV, or 39% of r²SCAN+rVV10's value.", "zero_point_term_to_add_eV": {"r²SCAN+rVV10": 0.01}}, {"quantity": "saddle's energy from the gas", "definition": "The energy of the saddle less that of the reactants apart. It's negative where the saddle lies below the gas's level.", "eV": {"r²SCAN+rVV10": 0.52, "CCSD(T) on a cluster": 0.74, "HSE06-D3(BJ)": 0.45, "rev-vdW-DF2": 0.51, "RPBE": 1.31, "ωB97M-V": 0.84}, "agreement": "The slab's 4 methods with dispersion agree on the sign, and span 0.39 eV, or 75% of r²SCAN+rVV10's value. RPBE, without dispersion, has the same sign as r²SCAN+rVV10.", "zero_point_term_to_add_eV": {"r²SCAN+rVV10": 0.03}}, {"quantity": "reverse barrier", "definition": "The energy of the saddle less that of the path's end.", "eV": {"r²SCAN+rVV10": 1.8, "CCSD(T) on a cluster": 2.05, "HSE06-D3(BJ)": 1.88, "rev-vdW-DF2": 1.76, "RPBE": 1.91, "ωB97M-V": 2.09}, "agreement": "The slab's 4 methods with dispersion span 0.33 eV, or 18% of r²SCAN+rVV10's value.", "zero_point_term_to_add_eV": {"r²SCAN+rVV10": -0.12}}, {"quantity": "largest rise", "definition": "Each method's own largest rise from one state to a later one, between the reactants and the products, among the states that it calculated. In r²SCAN+rVV10 it's from the path's start to the saddle.", "eV": {"r²SCAN+rVV10": 0.93, "CCSD(T) on a cluster": 1.17, "HSE06-D3(BJ)": 0.99, "rev-vdW-DF2": 0.89, "RPBE": 1.31, "ωB97M-V": 1.25}, "agreement": "The slab's 4 methods with dispersion span 0.36 eV, or 39% of r²SCAN+rVV10's value.", "zero_point_term_to_add_eV": {"r²SCAN+rVV10": 0.01}}, {"quantity": "adsorption energy", "definition": "The energy of the path's start less that of the reactants apart. It's negative where the gas binds, before it reacts. Only places near the reacting sites were searched.", "eV": {"r²SCAN+rVV10": -0.41, "CCSD(T) on a cluster": -0.43, "HSE06-D3(BJ)": -0.54, "rev-vdW-DF2": -0.38, "RPBE": 0.19, "ωB97M-V": -0.41}, "agreement": "The slab's 4 methods with dispersion agree on the sign, and span 0.16 eV, or 39% of r²SCAN+rVV10's value. RPBE, without dispersion, has the opposite sign to r²SCAN+rVV10.", "zero_point_term_to_add_eV": {"r²SCAN+rVV10": 0.03}}, {"quantity": "reaction energy", "definition": "The energy of the products apart less that of the reactants apart. It's negative where the step releases energy. The surface after was relaxed from this path's end, and may not be in its lowest form.", "eV": {"r²SCAN+rVV10": -1.11, "CCSD(T) on a cluster": -1.13, "HSE06-D3(BJ)": -1.26, "rev-vdW-DF2": -1.13, "RPBE": -0.79, "ωB97M-V": -1.07}, "agreement": "The slab's 4 methods with dispersion agree on the sign, and span 0.19 eV, or 17% of r²SCAN+rVV10's value. RPBE, without dispersion, has the same sign as r²SCAN+rVV10.", "zero_point_term_to_add_eV": {"r²SCAN+rVV10": 0.09}}, {"quantity": "reaction energy before anything leaves", "definition": "The energy of the path's end less that of the reactants apart.", "eV": {"r²SCAN+rVV10": -1.28, "CCSD(T) on a cluster": -1.31, "HSE06-D3(BJ)": -1.43, "rev-vdW-DF2": -1.25, "RPBE": -0.6, "ωB97M-V": -1.26}, "agreement": "The slab's 4 methods with dispersion agree on the sign, and span 0.18 eV, or 14% of r²SCAN+rVV10's value. RPBE, without dispersion, has the same sign as r²SCAN+rVV10.", "zero_point_term_to_add_eV": {"r²SCAN+rVV10": 0.15}}, {"quantity": "desorption energy of what leaves", "definition": "The energy of the products apart less that of the path's end. It includes the surface's relaxation afterwards, and no barrier to it was searched for.", "eV": {"r²SCAN+rVV10": 0.17, "CCSD(T) on a cluster": 0.18, "HSE06-D3(BJ)": 0.17, "rev-vdW-DF2": 0.12, "RPBE": -0.2, "ωB97M-V": 0.19}, "agreement": "The slab's 4 methods with dispersion agree on the sign, and span 0.07 eV, or 41% of r²SCAN+rVV10's value. RPBE, without dispersion, has the opposite sign to r²SCAN+rVV10.", "zero_point_term_to_add_eV": {"r²SCAN+rVV10": -0.05}}], "rate_constants": {"about": "log₁₀ of rates in s⁻¹ over one saddle at one site, by harmonic transition-state theory. Each takes its method's energies, and r²SCAN+rVV10's quantum vibrations of the atoms that the zero-point terms cover, with those under 50 cm⁻¹ raised to that. The spread is that of the methods with dispersion. It isn't the whole error, since tunnelling, other paths, anharmonic motion and the other atoms' entropy are left out. None is given where a barrier is too low for the theory, or from a molecule that the method binds by under 3kT. They haven't been checked against measurements, and aren't rates of growth or etching.", "tables": [{"of": "From the gas over the saddle. It's for a free site and an ideal gas at 1 Torr, and holds while adsorbed molecules mostly desorb again. None is given where they would mostly fill the site.", "rates": [{"celsius": 300, "log10_per_second": {"r²SCAN+rVV10": -5.1, "CCSD(T) on a cluster": -7.1, "HSE06-D3(BJ)": -4.5, "rev-vdW-DF2": -5.0, "RPBE": -12.1, "ωB97M-V": -7.9}, "spread_in_decades": 3.4}, {"celsius": 400, "log10_per_second": {"r²SCAN+rVV10": -4.3, "CCSD(T) on a cluster": -6.0, "HSE06-D3(BJ)": -3.8, "rev-vdW-DF2": -4.2, "RPBE": -10.2, "ωB97M-V": -6.7}, "spread_in_decades": 2.9}, {"celsius": 500, "log10_per_second": {"r²SCAN+rVV10": -3.7, "CCSD(T) on a cluster": -5.1, "HSE06-D3(BJ)": -3.3, "rev-vdW-DF2": -3.6, "RPBE": -8.9, "ωB97M-V": -5.8}, "spread_in_decades": 2.5}]}, {"of": "From the path's start over the saddle. The molecule can desorb instead, so this doesn't rank gases by how readily they react.", "rates": [{"celsius": 300, "log10_per_second": {"r²SCAN+rVV10": 3.6, "CCSD(T) on a cluster": 1.5, "HSE06-D3(BJ)": 3.0, "rev-vdW-DF2": 4.0, "RPBE": null, "ωB97M-V": 0.8}, "spread_in_decades": 3.2}, {"celsius": 400, "log10_per_second": {"r²SCAN+rVV10": 4.8, "CCSD(T) on a cluster": 3.0, "HSE06-D3(BJ)": 4.3, "rev-vdW-DF2": 5.1, "RPBE": null, "ωB97M-V": 2.5}, "spread_in_decades": 2.6}, {"celsius": 500, "log10_per_second": {"r²SCAN+rVV10": 5.7, "CCSD(T) on a cluster": 4.2, "HSE06-D3(BJ)": 5.3, "rev-vdW-DF2": 6.0, "RPBE": null, "ωB97M-V": 3.7}, "spread_in_decades": 2.3}]}]}, "states": {"about": "All of these are r²SCAN+rVV10's, unless a key names another method. An atom's number is its place in the cell, and a bonded neighbour is any atom within about 1.3 times the sum of the covalent radii, which at a saddle can be a mere contact. Energies count from the surface before the step, with any arriving gas far away. An imaginary wavenumber is from DFT's curvature along a direction that the optimiser's model gave, so its size is a lower limit. Stiff vibrations are the harmonic ones above 1300 cm⁻¹, of the atoms around the reacting bonds alone. Bader's charges are left out where their basins were doubtful, and on a slab with covalent bonds between like atoms, where their signs can mislead. Löwdin's are on another scale, and are too positive by the electrons that their orbitals miss, as their mean shows. A slab's gap and edges are those of the whole thin slab at its k-points, surface states and underside included, so they aren't the material's own. Those points omit Γ, so they can overstate even the slab's gap, and serve only to compare states. Where a molecule has no bound empty level, its LUMO is a state of its box. The dipole is the whole cell's, and is positive where its positive end is on top.", "in_order": [{"state": "the surface before the step", "is": "a minimum", "lengths_Å": {"Ge5–H89": 1.54}, "stiff_vibrations_per_cm": [2036], "bonded_neighbours_Å": {"Ge5": "H89 1.54, Ge14 2.44, Ge18 2.44, Ge17 2.44", "H89": "Ge5 1.54"}, "loewdin_charges_e": {"Ge5": 0.1, "H89": -0.02, "mean of all atoms": 0.03}, "gap_eV": {"r²SCAN+rVV10": 1.32, "HSE06-D3(BJ)": 1.65}, "band_edges_from_the_vacuum_eV": {"r²SCAN+rVV10": {"highest_filled": -4.62, "lowest_empty": -3.3}, "HSE06-D3(BJ)": {"highest_filled": -4.78, "lowest_empty": -3.13}}, "dipole_e_Å": 0.01}, {"state": "the arriving gas", "is": "a molecule of GaC₃H₉", "lengths_Å": {"Ga91–C92": 1.96}, "bonded_neighbours_Å": {"Ga91": "C96 1.96, C92 1.96, C100 1.96", "C92": "H94 1.09, H95 1.09, H93 1.09, Ga91 1.96"}, "loewdin_charges_e": {"Ga91": 0.96, "C92": -0.8, "mean of all atoms": 0.03}, "homo_lumo_gap_eV": {"r²SCAN+rVV10": 5.45, "HSE06-D3(BJ)": 6.18}}, {"state": "the path's start", "is": "a minimum", "energy_eV": -0.41, "lengths_Å": {"Ga91–Ge5": 3.64, "C92–H89": 2.96, "Ga91–C92": 1.97, "Ge5–H89": 1.56}, "bonded_neighbours_Å": {"Ge5": "H89 1.56, Ge18 2.44, Ge14 2.44, Ge17 2.44", "H89": "Ge5 1.56", "Ga91": "C96 1.97, C100 1.97, C92 1.97", "C92": "H95 1.09, H93 1.09, H94 1.09, Ga91 1.97"}, "loewdin_charges_e": {"Ge5": 0.15, "H89": -0.07, "Ga91": 0.85, "C92": -0.78, "mean of all atoms": 0.03}, "gap_eV": {"r²SCAN+rVV10": 1.31, "HSE06-D3(BJ)": 1.65}, "dipole_e_Å": -0.12}, {"state": "the saddle", "is": "a saddle", "energy_eV": 0.52, "lengths_Å": {"Ga91–Ge5": 2.82, "C92–H89": 1.62, "Ga91–C92": 2.15, "Ge5–H89": 1.86}, "angles_deg": {"C92–Ga91–Ge5": 88, "H89–Ge5–Ga91": 36, "Ga91–C92–H89": 52, "Ge5–H89–C92": 175}, "imaginary_wavenumber_per_cm": 1016, "bonded_neighbours_Å": {"Ge5": "H89 1.86, Ge18 2.45, Ge14 2.46, Ge17 2.46, Ga91 2.82", "H89": "Ga91 1.71, Ge5 1.86", "Ga91": "H89 1.71, C96 1.95, C100 1.95, C92 2.15, Ge5 2.82", "C92": "H95 1.09, H93 1.09, H94 1.10, Ga91 2.15"}, "loewdin_charges_e": {"Ge5": -0.04, "H89": 0.13, "Ga91": 0.75, "C92": -0.7, "mean of all atoms": 0.03}, "gap_eV": {"r²SCAN+rVV10": 1.31, "HSE06-D3(BJ)": 1.64}, "dipole_e_Å": 0.25}, {"state": "the path's end", "is": "a minimum", "energy_eV": -1.28, "lengths_Å": {"Ga91–Ge5": 2.45, "C92–H89": 1.09, "Ga91–C92": 3.08, "Ge5–H89": 3.35}, "bonded_neighbours_Å": {"Ge5": "Ge18 2.45, Ge14 2.45, Ge17 2.46, Ga91 2.45", "H89": "C92 1.09", "Ga91": "C100 1.96, C96 1.96, Ge5 2.45", "C92": "H95 1.09, H93 1.09, H94 1.09, H89 1.09"}, "loewdin_charges_e": {"Ge5": -0.08, "H89": 0.18, "Ga91": 0.69, "C92": -0.63, "mean of all atoms": 0.03}, "gap_eV": {"r²SCAN+rVV10": 1.3, "HSE06-D3(BJ)": 1.64}, "dipole_e_Å": 0.27}, {"state": "the surface after the step", "is": "a minimum", "lengths_Å": {"Ga91–Ge5": 2.44}, "bonded_neighbours_Å": {"Ge5": "Ga91 2.44, Ge18 2.44, Ge14 2.45, Ge17 2.45", "Ga91": "C96 1.96, C100 1.96, Ge5 2.44"}, "loewdin_charges_e": {"Ge5": -0.08, "Ga91": 0.71, "mean of all atoms": 0.03}, "gap_eV": {"r²SCAN+rVV10": 1.3, "HSE06-D3(BJ)": 1.63}, "band_edges_from_the_vacuum_eV": {"r²SCAN+rVV10": {"highest_filled": -4.33, "lowest_empty": -3.03}, "HSE06-D3(BJ)": {"highest_filled": -4.5, "lowest_empty": -2.87}}, "dipole_e_Å": 0.21}, {"state": "the leaving gas", "is": "a molecule of CH₄", "lengths_Å": {"C92–H89": 1.09}, "bonded_neighbours_Å": {"H89": "C92 1.09", "C92": "H95 1.09, H93 1.09, H94 1.09, H89 1.09"}, "loewdin_charges_e": {"H89": 0.21, "C92": -0.65, "mean of all atoms": 0.04}, "homo_lumo_gap_eV": {"r²SCAN+rVV10": 9.74, "HSE06-D3(BJ)": 10.18}}]}, "structures": {"about": "Positions in Å of the reacting groups and the atoms that hold them, with the vacuum along +z. The slab is periodic in its plane, so two bonded atoms may be printed a cell apart. The minima and saddles are r²SCAN+rVV10's.", "the path's start": "Ge5 2.01 5.77 18.05; Ge14 2.02 3.44 17.32; Ge17 -0.01 6.93 17.32; Ge18 4.02 6.94 17.32; H89 2.02 5.76 19.61; Ga91 2.02 5.77 21.69; C92 3.01 4.08 21.83; H93 3.99 4.14 21.34; H94 3.20 3.86 22.89; H95 2.46 3.24 21.41; C96 2.99 7.47 21.83; H97 2.44 8.30 21.37; H98 3.14 7.72 22.88; H99 3.98 7.42 21.37; C100 0.06 5.77 21.81; H101 -0.24 5.77 22.87; H102 -0.38 6.65 21.35; H103 -0.38 4.88 21.36", "the saddle": "Ge5 2.01 5.77 18.25; Ge14 2.01 3.49 17.33; Ge17 0.02 6.90 17.37; Ge18 3.98 6.92 17.35; H89 2.56 5.15 19.92; Ga91 1.68 6.10 21.03; C92 3.10 4.52 21.31; H93 4.11 4.58 20.91; H94 3.16 4.72 22.39; H95 2.69 3.52 21.15; C96 2.54 7.79 21.48; H97 2.08 8.64 20.99; H98 2.44 7.93 22.56; H99 3.60 7.76 21.23; C100 -0.05 5.35 21.53; H101 0.03 5.00 22.56; H102 -0.85 6.09 21.47; H103 -0.32 4.50 20.90", "the path's end": "Ge5 2.01 5.78 18.23; Ge14 2.01 3.49 17.35; Ge17 0.04 6.90 17.31; Ge18 3.98 6.92 17.33; H89 3.84 4.58 20.78; Ga91 1.71 6.04 20.65; C92 3.88 4.18 21.80; H93 4.85 3.71 21.91; H94 3.77 4.99 22.52; H95 3.09 3.44 21.94; C96 2.62 7.53 21.55; H97 2.23 8.48 21.20; H98 2.47 7.47 22.63; H99 3.69 7.52 21.34; C100 0.37 4.96 21.58; H101 0.74 4.71 22.58; H102 -0.53 5.57 21.71; H103 0.10 4.05 21.05"}, "run_times": ["relaxations with the learned potential PET-MAD and D3(BJ) (90 atoms): 14 s on 8 vCPUs (Intel Xeon).", "search for the step's paths with the learned potential PET-MAD and D3(BJ) (103 atoms): 1,804 s on 16 vCPUs (AMD EPYC).", "r²SCAN+rVV10 relaxation in our DFT code, with the learned potential PET-MAD choosing the steps, 3 runs (90 to 103 atoms): 57 to 179 s each on 16 vCPUs (AMD EPYC, Intel Xeon).", "r²SCAN+rVV10 single point in our DFT code, with a search for lower electronic states, 6 runs (90 to 103 atoms): 137 to 414 s each on 16 vCPUs (AMD EPYC, AMD EPYC 9755, Intel Xeon, Intel Xeon Platinum 8375C, Intel Xeon Platinum 8488C).", "r²SCAN+rVV10 relaxation of a molecule in our DFT code, with the learned potential PET-MAD choosing the steps, 2 runs (5 to 13 atoms): 18 to 19 s each on 8 vCPUs (AMD EPYC).", "r²SCAN+rVV10 single point of a molecule in our DFT code, with a search for lower electronic states, 2 runs (5 to 13 atoms): 30 to 34 s each on 8 vCPUs (AMD EPYC, Intel Xeon).", "r²SCAN+rVV10 search for saddles and their ends in our DFT code, with the learned potential PET-MAD choosing the steps (103 atoms): 1,742 s on 16 vCPUs (Intel Xeon).", "rev-vdW-DF2 single point of a molecule in our DFT code, with a search for lower electronic states, 2 runs (5 to 13 atoms): 12 to 15 s each on 8 vCPUs (AMD EPYC).", "RPBE single point of a molecule in our DFT code, with a search for lower electronic states, 2 runs (5 to 13 atoms): 7 to 14 s each on 8 vCPUs (AMD EPYC).", "HSE06-D3(BJ) single point of a molecule in our DFT code, with a search for lower electronic states, 2 runs (5 to 13 atoms): 25 to 71 s each on 8 vCPUs (AMD EPYC, Intel Xeon).", "ωB97M-V single point of a molecule in our DFT code, with a search for lower electronic states, 2 runs (5 to 13 atoms): 55 to 130 s each on 8 vCPUs (AMD EPYC, Intel Xeon).", "rev-vdW-DF2 single point in our DFT code, with a search for lower electronic states (90 atoms): 99 s on 16 vCPUs (AMD EPYC).", "RPBE single point in our DFT code, with a search for lower electronic states (90 atoms): 69 s on 16 vCPUs (AMD EPYC).", "HSE06-D3(BJ) single point in our DFT code, with a search for lower electronic states (90 atoms): 29 s on one H200.", "ωB97M-V single point in our DFT code, with a search for lower electronic states (90 atoms): 3,566 s on 16 vCPUs (AMD EPYC).", "rev-vdW-DF2 single points on 4 structures in our DFT code, with a search for lower electronic states (103 atoms): 784 s on 16 vCPUs (AMD EPYC 9755).", "RPBE single points on 4 structures in our DFT code, with a search for lower electronic states (103 atoms): 746 s on 16 vCPUs (Intel Xeon 6975P-C).", "HSE06-D3(BJ) single points on 4 structures in our DFT code, with a search for lower electronic states (103 atoms): 110 s on one H100.", "ωB97M-V single points on 4 structures in our DFT code, with a search for lower electronic states (103 atoms): 327 s on one H100.", "r²SCAN+rVV10 force constants by finite differences in our DFT code, 5 runs (90 to 103 atoms): 369 to 3,934 s each on 16 vCPUs (AMD EPYC, AMD EPYC 9755, Intel Xeon, Intel Xeon 6975P-C).", "r²SCAN+rVV10 force constants by finite differences in our DFT code, 2 runs (5 to 13 atoms): 217 s each on 8 vCPUs (AMD EPYC, Intel Xeon).", "single points of a molecule or a capped cluster in HSE06-D3(BJ), ωB97M-V, r²SCAN+rVV10, in a triple-zeta basis, in our DFT code, 7 runs (5 to 27 atoms): 3 to 49 s each on 8 vCPUs (AMD EPYC, AMD EPYC 9755, Intel Xeon).", "CCSD(T) of a molecule or a capped cluster in a triple-zeta basis, with MP2 in a quadruple-zeta one, in our DFT code (14 atoms): 30 s on 16 vCPUs (AMD EPYC).", "CCSD(T) of a molecule or a capped cluster in a triple-zeta basis, with MP2 in a quadruple-zeta one, in our DFT code, 2 runs (5 to 13 atoms): 3 to 70 s each on 8 vCPUs (AMD EPYC, AMD EPYC 9755).", "CCSD(T) of a molecule or a capped cluster in a triple-zeta basis, with MP2 in a quadruple-zeta one, in our DFT code, 4 runs (22 to 27 atoms): 143 to 435 s each on 32 vCPUs (AMD EPYC, Intel Xeon)."]}